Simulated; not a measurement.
{"formula": "Y3Sc", "space_group": "Imm2", "property": "electric field gradients and quadrupole couplings", "method": {"name": "r²SCAN", "program": "dft", "known_error": "In our tests on 74 crystals, none a known magnet or with a U, 83 quadrupole couplings lay typically 10% from the measured ones, but small ones can be far off, and in four salts with nearly degenerate d orbitals Fe's Mössbauer splittings were mostly 1.6 to 3 times too large."}, "notes": ["The gradients are for atoms at rest. Vzz is the tensor's principal value of largest size. A coupling is the size of eQVzz/h, for the isotope's tabulated quadrupole moment Q (Stone, IAEA, INDC(NDS)-0833, 2021). A site's number counts its element's sites in the structure's order.", "The gradients are those of the magnetic state, whose order, uneven filling of the orbitals or slight distortion can give a site a gradient or an asymmetry that the structure's symmetry forbids. Where it makes a site's atoms differ, the largest is given. An NQR line leaves out the hyperfine field of that order, which would split it.", "The remaining notes are on the crystal's structure and ground state.", "r²SCAN can give a metal moments that are too large, or that the real one lacks, and can choose the wrong order."], "caution": "Some of these results are doubtful; see the notes after them.", "values": {"sites": {"Y1": {"Vzz_1e21_V_per_m2": 0.99, "asymmetry": 0.06}, "Y2": {"Vzz_1e21_V_per_m2": 0.73, "asymmetry": 0.51}, "Sc": {"Vzz_1e21_V_per_m2": -0.44, "asymmetry": 0.85, "Vzz_axis": "along c", "isotope": "45Sc", "quadrupole_coupling_size_MHz": 2.34, "highest_NQR_line_MHz": 0.462}}}, "structure": {"cell": {"a": 3.566, "b": 11.485, "c": 6.151}, "sites": [["Y", "2a", 0, 0, 0], ["Y", "4d", 0, 0.2447, 0.3401], ["Sc", "2b", 0, 0.5, 0.0091]], "relaxed_in": "r²SCAN", "starting_structure": "a calculated one from the Alexandria database"}, "ground_state": {"method": "r²SCAN", "program": "dft", "energy_above_hull_meV_per_atom": 35, "magnetic_order": "ferromagnetic"}, "notes_on_the_results": {"notes": ["At Y1 and Y2, a coarser mesh of k-points may change the gradient by up to a quarter, or by 0.04 × 10²¹ V/m² where it is small.", "Where the asymmetry is near 1, Vzz's sign and axis say little.", "The remaining notes are on the crystal's structure and ground state.", "Another structure of this formula, one built by analogy with a form of Ho₃Sc, in space group P6_3/mmc, lies 12 meV per atom below the crystal."]}, "run_times": {"this_property": ["r²SCAN single point with electric field gradients, 2 runs (4 atoms, spin-polarised): 85 s (3,136 k-points) and 3.0 min (8,000 k-points) on 16 vCPUs (AMD EPYC)."]}}